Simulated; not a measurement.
{"formula": "La2Ir3ZnP4", "space_group": "P-4m2", "property": "orbital make-up of the electronic states", "method": {"name": "r²SCAN, with Löwdin's projections of the states", "program": "our DFT code", "known_error": "In our tests on 61 crystals, our DFT code and VASP agreed within 0.05 eV on a centre and 1 point on a share nine times in ten, but another choice of orbitals often changes a share by 10 to 60% of itself, and typically moves a centre by 0.1 eV, or by 0.3 for an early metal's d and 0.7 for a metal's p."}, "notes": ["Our DFT code projects the states on free atoms' orbitals, made orthogonal by Löwdin's method, and our own script averages over energy, so counts and shares are approximate.", "A shell's centre is the mean energy of the middle 80% of its filled states, over all its element's atoms, and its marks are the means around their 10% and 90% points. Its count includes its share of the bonds, so a formally empty shell has one too.", "In our tests against measurement (in arXiv:1505.05245 and arXiv:2007.11150), r²SCAN put the d states of Zn and Cd 1.6 to 3.2 eV too high.", "Energies are from the Fermi level, and states are counted down to −12 eV, or −17 for La 5d, Zn 3d and P 3p. A shell may have gaps between its marks, so its centre is a mean and needn't be a level. Weight in a distant band can pull a mark far out, and the centre too.", "Densities of states are of both spins, and are converged to about 5%, except beside narrow peaks and in dips. Those at the Fermi level are averaged over about 0.1 eV, so beside a steep edge they take in its tail.", "The rest of the states lies in shells that aren't named, such as most elements' outer s, or in no orbital, as between the atoms. Most metals' empty p shells aren't projected on, so their neighbours' counts and shares take in part of that weight.", "The d shell of La is wide enough to take in part of the neighbours' states, so its weight in the filled states and at the Fermi level can be too high.", "The f shell of La is empty in the free atom, so its count is mixed in from other states, and its weight in the filled states and at the Fermi level depends much on the projection.", "These states are calculated without spin–orbit coupling, which would split Ir 5d."], "structure": {"cell": {"a": 4.247, "c": 9.611}, "sites": [["La", "2g", 0, 0.5, 0.2576], ["Ir", "1a", 0, 0, 0], ["Ir", "2g", 0, 0.5, 0.6087], ["Zn", "1b", 0.5, 0.5, 0], ["P", "1c", 0.5, 0.5, 0.5], ["P", "1d", 0, 0, 0.5], ["P", "2g", 0, 0.5, 0.8617]], "relaxed_in": "r²SCAN", "starting_structure": "a calculated one from the Alexandria database"}, "values": {"filled_shells": {"La 5d": {"electrons_per_atom": 2.4, "centre_eV": -3.29, "lower_mark_eV": null, "upper_mark_eV": -0.6}, "La 4f": {"electrons_per_atom": 0.2, "centre_eV": -2.03, "lower_mark_eV": -5.9, "upper_mark_eV": -0.3}, "Ir 5d": {"electrons_per_atom": 8.0, "centre_eV": -3.36, "lower_mark_eV": -6.3, "upper_mark_eV": -1.1}, "Zn 3d": {"electrons_per_atom": 9.9, "centre_eV": -8.09, "lower_mark_eV": -8.2, "upper_mark_eV": -7.6}, "P 3p": {"electrons_per_atom": 3.6, "centre_eV": -4.74, "lower_mark_eV": -7.4, "upper_mark_eV": -1.2}}, "states_at_the_fermi_level_per_eV_per_atom": 0.33, "mean_states_per_eV_per_atom_in_ranges_from_the_fermi_level": {"−1.5 to 0 eV": 0.54, "−0.3 to 0 eV": 0.36, "0 to 0.3 eV": 0.32, "0 to 1.5 eV": 0.26}, "shares_at_the_fermi_level_percent": {"Ir 5d": 33, "P 3p": 25, "La 5d": 21, "La 4f": 5, "the rest": 16}, "states_at_the_fermi_level_per_eV_per_atom_of_its_element": {"La 5d": 0.34, "La 4f": 0.086, "Ir 5d": 0.36, "Zn 3d": 0.012, "P 3p": 0.21}}, "ground_state": {"method": "r²SCAN", "program": "our DFT code", "energy_above_hull_meV_per_atom": 67, "magnetic_order": "none"}, "notes_on_the_results": {"notes": ["Part of La 5d lies far down, among the s bands, which pull its lower mark down to −9.9 eV, so that isn't given as a value.", "Within 1.5 eV of the Fermi level the density of states, per eV and atom and averaged over about 0.1 eV, is highest (0.77) at the lower end of that range. Within 1.5 eV of the Fermi level it is lowest (0.079) at +1.05 eV."]}, "run_times": {"this_property": ["Our DFT code, r²SCAN single point with density of states (10 atoms, 324 k-points, 1,792-point k-mesh for the density of states): 27 s on 16 vCPUs (AMD EPYC)."]}}